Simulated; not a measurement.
{"step": "Al(CH3)F* → Al(CH3)* + F*", "face": "Rh(211)", "about": "Part of a network of reactions for the thermal atomic layer deposition of Rh on itself. The slab was cut from the crystal at rev-vdW-DF2's lattice (a = 3.811 Å), and is 8.4 Å thick, with its lowest 50% of atoms held. It has (111) terraces three atoms wide, between (100) steps. In rev-vdW-DF2's tests of this slab with Cl, CO and an adatom, a finer k-mesh than the energies' moved an energy of adsorption by up to 0.02 eV (1.3%), a wider cell (where the site was the same) by 0.006 eV (0.4%), and more held layers by 0.03 eV (1.7%), where the percentages are of those energies' mean size. The clean slab has no moment in rev-vdW-DF2, but r²SCAN+rVV10 has a magnetic state that is 2 meV an atom lower, which isn't used.", "method": "Plane-wave PAW DFT in our DFT code. rev-vdW-DF2 made the structures and vibrations, from starts that learned potentials proposed, and r²SCAN+rVV10, optB88-vdW and RPBE are single points on those structures. optB88-vdW is close kin to rev-vdW-DF2, so their agreement shows little, and RPBE has no dispersion, so it binds large fragments too weakly. A star marks what is adsorbed. Each fragment is alone in its cell on a clean face, where a film that grows is crowded and rough. Energies are electronic, with no zero-point energy unless they say so. The slab is Rh72, with its lowest 36 atoms held, in a cell of 1.07 nm² by 25 Å, with a dipole correction. Its k-mesh is 2×2 shifted for structures and 3×3 for energies, which are extrapolated from a Gaussian smearing of 0.2 eV. Each energy had a search for lower electronic states. rev-vdW-DF2's also tested for a magnet, and the other methods have spin only where it found one. Wavenumbers are with the slab held still, so by the reduced mass the stretch of a bond to one of its atoms is too low, by up to about half where that atom is much the lighter. Reactants and products are each at their lowest found, and apart, from runs that aren't among those timed here. Atoms count as bonded within 1.22 times the sum of their covalent radii plus 0.1 Å, and hollows of different stacking aren't told apart.", "search": "The learned potential PET-MAD began 18 scans and 40 guesses with the bonds half made, and refined the lowest, which it also tried at 24 other places. Another learned potential climbed from 32 copies of the lowest tops. DFT tried 2 of the lowest paths, and a lower one may exist. Moves between sites and conformers are taken to be faster than the step. One calculator jumped between all these structures, which is the likely cause of any warning on its trajectory's energy.", "known_errors": ["Against 15 barriers of small molecules on Ru, Rh, Ir and NiAl, derived from measurements (three are those of functionals that match molecular beams, one of them RPBE), the mean absolute error was 0.41 eV (46% of the mean size) in rev-vdW-DF2, 0.50 (55%) in r²SCAN+rVV10, 0.35 (39%) in optB88-vdW and 0.16 (18%) in RPBE. On average rev-vdW-DF2 put the 7 from the gas 0.56 eV (77%) too low, the 5 splittings on the surface 0.29 eV (31%) too low and the 3 recombinations 0.28 eV (22%) too high. In rev-vdW-DF2, 29 differences between them of over 0.2 eV (0.87 on average) were 58% off, and 86% had the right sign. So rev-vdW-DF2 missed our pass mark (0.2 eV and 25%, with differences under 50% off and 85% right in sign). RPBE met it. Trends between faces are barely tested. No measured case had a halogen, a precursor or a large ligand, or was on Mo or a silicide.", "In all 26 whole reactions that were checked against tabulated enthalpies (of metal halides, carbonyls and RuO₄), all four methods put the way from the gaseous precursor to the film too far uphill, by a mean 1.6 to 1.9 eV a molecule (47% to 57% of the mean size). Their spread doesn't show this error, and how it's shared among the steps is unknown.", "A random 162 steps were searched again on PET-MAD alone, about three times as hard and from another seed. In rev-vdW-DF2 its top was over 0.1 eV lower (about 14% of a typical barrier) in 24, and that much higher in 11. Only 10 of the lower ones were converged saddles that lead to the products, and those were at most 0.5 eV lower.", "As a test of the program alone, VASP made r²SCAN+rVV10 single points on the same structures for 1099 steps of smaller fragments without spin. Its barriers differed from our DFT code's by a mean 0.004 eV (0.6% of their mean size), and by at most 0.03."], "outcome": "The top is a saddle that was converged on DFT's forces, with a negative curvature along its mode. DFT relaxations from its two sides gave the structures before and after it. Those could stop at 0.05 eV/Å, so either may be a shelf and no true minimum.", "top_above_the_reactants_eV": {"rev-vdW-DF2": 0.72, "r²SCAN+rVV10": 0.76, "optB88-vdW": 0.73, "RPBE": 0.57, "range": "0.19 eV, 27% of their mean size (0.04 eV without RPBE)"}, "reaction_energy_eV": {"rev-vdW-DF2": 0.37, "r²SCAN+rVV10": 0.33, "optB88-vdW": 0.39, "RPBE": 0.23, "range": "0.16 eV, 48% of their mean size (0.06 eV without RPBE)", "signs": "agree"}, "rates": {"about": "By transition-state theory, at kT/h over the highest in free energy of the top and the two sides, with no tunnelling, diffusion or count of equivalent paths. Where two fragments meet, a constant is per site, and is to be multiplied by both coverages. The adsorbate's atoms vibrate harmonically on a rigid slab, with imaginary modes and those under 50 cm⁻¹ raised to that, which understates the entropy of what is loosely bound.", "°C": [200, 300, 400], "forward": {"rev-vdW-DF2_zero_point_change_to_the_top_eV": -0.02, "rev-vdW-DF2_prefactor_over_the_top_at_300_°C_per_s": "7.2e+12", "log10_rate_constant_per_s": {"rev-vdW-DF2": [5.3, 6.7, 7.6], "r²SCAN+rVV10": [4.9, 6.3, 7.3], "optB88-vdW": [5.2, 6.6, 7.6], "RPBE": [6.9, 8.0, 8.8], "range": [2.0, 1.7, 1.5], "range_without_RPBE": [0.4, 0.4, 0.3]}}, "backward": {"rev-vdW-DF2_zero_point_change_to_the_top_eV": -0.01, "rev-vdW-DF2_prefactor_over_the_top_at_300_°C_per_s": "4.6e+12", "log10_rate_constant_per_s": {"rev-vdW-DF2": [9.0, 9.7, 10.1], "r²SCAN+rVV10": [8.2, 9.0, 9.5], "optB88-vdW": [9.2, 9.8, 10.2], "RPBE": [9.1, 9.7, 10.2], "range": [1.0, 0.8, 0.7], "range_without_RPBE": [1.0, 0.8, 0.7]}}}, "in_rev-vdW-DF2": {"apart": {"Al(CH3)F*": "Al to 4 Rh; C to 1 Rh", "Al(CH3)*": "Al to 5 Rh", "F*": "F to 2 Rh"}, "along_the_path": {"before": {"eV_against_the_top_on_the_structures_mesh": -0.62, "parting_Al1–F6_Å": 1.77, "bonded": "Al to 5 Rh; F to 1 Rh"}, "top": {"eV_against_the_top_on_the_structures_mesh": 0.0, "parting_Al1–F6_Å": 2.56, "bonded": "Al to 5 Rh; F to 1 Rh"}, "after": {"eV_against_the_top_on_the_structures_mesh": -0.32, "parting_Al1–F6_Å": 3.5, "bonded": "Al to 5 Rh; F to 2 Rh"}}, "at_the_top": {"bonds_to_the_slab_Å": {"Al1–Rh(s)": [2.57, 2.61, 2.62, 2.69, 2.76], "F6–Rh(s)": [2.02]}, "own_bonds_Å": {"Al1–C2": 1.96, "C2–H3": 1.1, "C2–H4": 1.1, "C2–H5": 1.1}, "bader_charge_e": 0.66, "bader_charges_e": {"Al1": 1.95, "C2": -0.69, "H3": 0.02, "H4": 0.02, "H5": 0.01, "F6": -0.65}, "work_function_eV": {"clean": 5.15, "with_it": 5.38}, "d_band_centre_of_the_bonded_atoms_when_clean_eV": -1.76, "largest_move_of_a_slab_atom_Å": 0.04, "wavenumbers_cm-1": "162i 61 72 81 101 133 157 211 416 613 623 657 1138 1385 1386 2937 3024 3031", "structure_Å": "Al1 0.00 0.00 0.83; C2 0.62 0.39 2.65; H3 0.32 1.41 2.93; H4 0.15 -0.31 3.35; H5 1.71 0.30 2.72; F6 -2.38 0.25 1.72; Rh(s) 1.18 -0.82 -1.35; Rh(s) -0.94 0.91 -1.38; Rh(s) 1.50 1.75 -0.69; Rh(s) -2.35 -0.86 0.04; Rh(s) -0.26 -2.55 0.01"}}, "run_times": ["a search for a fragment's poses with the learned potential PET-MAD (78 atoms): 614 s on 16 vCPUs (AMD EPYC).", "a search for a step's saddles with the learned potential PET-MAD (78 atoms): 1,851 s on 16 vCPUs (AMD EPYC).", "rev-vdW-DF2 search for a saddle and its ends in our DFT code, with the learned potential PET-MAD choosing the steps (78 atoms): 1,844 s on 16 vCPUs (Intel Xeon).", "rev-vdW-DF2 relaxation of a slab in our DFT code (72 atoms): 34 s on 16 vCPUs (AMD EPYC).", "rev-vdW-DF2 single point on a slab in our DFT code, with a search for lower electronic states, 3 runs (72 to 78 atoms): 25 to 552 s each on 16 vCPUs (AMD EPYC, Intel Xeon).", "r²SCAN+rVV10 single point on a slab in our DFT code, with a search for lower electronic states, 2 runs (72 to 78 atoms): 122 to 306 s each on 16 vCPUs (AMD EPYC).", "optB88-vdW single point on a slab in our DFT code, with a search for lower electronic states, 2 runs (72 to 78 atoms): 38 to 112 s each on 16 vCPUs (AMD EPYC, Intel Xeon).", "RPBE single point on a slab in our DFT code, with a search for lower electronic states, 2 runs (72 to 78 atoms): 29 to 73 s each on 16 vCPUs (AMD EPYC, Intel Xeon).", "searches for saddles and their ends with a learned potential, and not DFT (78 atoms): 33 s on one shared H100.", "rev-vdW-DF2 force constants of an adsorbate by finite differences in our DFT code (78 atoms): 1,056 s on 16 vCPUs (Intel Xeon)."]}